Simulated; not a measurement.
{"material": "amorphous Mg₀.₆La₀.₄O₁.₂ on GaN", "family": "amorphous insulators on GaN and silicon carbide", "design": {"channel": "GaN", "host": "Mg", "guest": "La", "share": 0.4, "nitrogen": 0}, "what": "one periodic stack of amorphous Mg₀.₆La₀.₄O₁.₂ and GaN(0001), with two interfaces", "formula": "Ga120La20Mg30H18N120O69", "method": "Quenched from the melt with the learned potential PET-MAD, and partly relaxed in r²SCAN with the channel's inner planes held. The barriers use this stack's line-up, HSE06 edges for the channel, and dielectric-dependent PBE0 edges for the vibrating glass. The channel is two mirrored halves, whose backs are capped with hydrogen and face each other across a gap.", "check_against_measurements": {"summary": "Barriers for holes were compared with 18 photoemission values from three groups, mostly of simple oxides on GaN. A change of insulator within one group's values was 0.63 eV off, against 1.03 eV for predicting no change, but among the metal oxides alone it was hardly better than predicting no change. Barriers for electrons failed the same check (1.6 eV off, no better than no change), and oxynitrides, the interface's own dipole and the other properties are unchecked.", "properties": {"barrier for holes": {"bar": "missed, with an error in a change of 0.63 eV, where 0.5 was allowed and predicting no change gives 1.03", "least_change_taken_as_resolved": "0.65 eV"}}, "failed": {"barrier for electrons": "an error in a change of 1.63 eV, against a bar of 0.50 and 1.60 for predicting no change"}}, "known_limit": "Against 12 measured cases on GaN and SiC, ten of this method's conduction edges were within about 0.8 eV, as often high as low. MgO's was about 3 eV too low, and that of an oxide of Al and Ti 1.5 eV too high. So a change in the barrier for electrons between insulators was no better than predicting none.", "caveats": ["By our own rule, a cell is partly crystallised if its cations' strongest Bragg peak is over half a perfect crystal's. Glassy ones have 0.15 to 0.4 of it, and some lie between.", "The hybrid's gaps of these glasses can miss those of real films by about 2 eV either way. Silica's is 9.9 eV against a measured 8.9 (Afanas'ev and Stesmans, 2000), and MgO's barriers on GaN are 2.3 eV for holes and 0.1 for electrons, against a measured 1.2 and 2.8 (Supardan and colleagues, 2019)."], "why_null": "On GaN, this method put the conduction edge about 3 eV too low for MgO, and 1.5 eV too high for an oxide of Al and Ti, so it gives no barrier for electrons for insulators like those.", "against_photoemission": "This very pair wasn't compared. In the check's MgO on GaN, the insulator's conduction edge over the channel's valence edge is 2.91 eV below one group's measured value, and the barrier for holes is 1.12 eV above one group's measured value. This design may miss by another amount.", "quench_ps": 14.1, "partly_crystallised": false, "strongest_bragg_peak_of_the_cations": 0.345, "barriers_ev": {"electrons": null, "holes": 1.491}, "r2scan_gap_at_one_k_point_ev": 2.415, "largest_force_left_ev_angstrom": 0.247, "structure_from_learned_potential": {"lattice_angstrom": [[9.567, 5.524, 0.0], [-9.567, 5.524, 0.0], [0.0, 0.0, 46.448]], "sites_fractional": [["Ga", 0.0015, 0.4952, 0.6056], ["Ga", 0.1645, 0.832, 0.6045], ["Ga", 0.0026, 0.0001, 0.6031], ["Ga", 0.1695, 0.3349, 0.605], ["Ga", 0.3348, 0.6689, 0.6029], ["Ga", 0.3346, 0.1694, 0.6033], ["Ga", 0.5056, 0.5044, 0.6042], ["Ga", 0.6674, 0.8339, 0.6034], ["Ga", 0.5016, 0.0005, 0.6037], ["Ga", 0.6674, 0.3289, 0.6032], ["Ga", 0.8359, 0.6639, 0.6041], ["Ga", 0.8335, 0.1645, 0.6029], ["N", 0.1645, 0.6647, 0.5906], ["N", 0.3329, 0.9997, 0.5906], ["N", 0.1674, 0.1684, 0.5902], ["N", 0.3361, 0.5007, 0.5906], ["N", 0.5019, 0.8345, 0.5896], ["N", 0.5029, 0.3358, 0.5902], ["N", 0.6713, 0.6684, 0.5901], ["N", 0.8353, 0.9986, 0.5898], ["N", 0.6672, 0.1645, 0.5892], ["N", 0.8359, 0.4974, 0.5908], ["N", 0.9997, 0.8319, 0.59], ["N", 0.0025, 0.332, 0.5904], ["Ga", 0.1657, 0.6662, 0.5485], ["Ga", 0.3332, 0.9997, 0.5484], ["Ga", 0.1666, 0.1672, 0.5481], ["Ga", 0.3336, 0.4998, 0.5484], ["Ga", 0.5005, 0.8337, 0.5479], ["Ga", 0.5005, 0.3339, 0.5482], ["Ga", 0.6674, 0.6669, 0.5482], ["Ga", 0.8336, 0.9998, 0.548], ["Ga", 0.6666, 0.1663, 0.5477], ["Ga", 0.8342, 0.4998, 0.5485], ["Ga", 0.9999, 0.8329, 0.5481], ["Ga", 0.0006, 0.3336, 0.5484], ["N", 0.0, 0.5, 0.5344], ["N", 0.1667, 0.8333, 0.5344], ["N", 0.0, 0.0, 0.5344], ["N", 0.1667, 0.3333, 0.5344], ["N", 0.3333, 0.6667, 0.5344], ["N", 0.3333, 0.1667, 0.5344], ["N", 0.5, 0.5, 0.5344], ["N", 0.6667, 0.8333, 0.5344], ["N", 0.5, 0.0, 0.5344], ["N", 0.6667, 0.3333, 0.5344], ["N", 0.8333, 0.6667, 0.5344], ["N", 0.8333, 0.1667, 0.5344], ["Ga", 0.0, 0.5, 0.4922], ["Ga", 0.1667, 0.8333, 0.4922], ["Ga", 0.0, 0.0, 0.4922], ["Ga", 0.1667, 0.3333, 0.4922], ["Ga", 0.3333, 0.6667, 0.4922], ["Ga", 0.3333, 0.1667, 0.4922], ["Ga", 0.5, 0.5, 0.4922], ["Ga", 0.6667, 0.8333, 0.4922], ["Ga", 0.5, 0.0, 0.4922], ["Ga", 0.6667, 0.3333, 0.4922], ["Ga", 0.8333, 0.6667, 0.4922], ["Ga", 0.8333, 0.1667, 0.4922], ["N", 0.1667, 0.6667, 0.4785], ["N", 0.3333, 1.0, 0.4785], ["N", 0.1667, 0.1667, 0.4785], ["N", 0.3333, 0.5, 0.4785], ["N", 0.5, 0.8333, 0.4785], ["N", 0.5, 0.3333, 0.4785], ["N", 0.6667, 0.6667, 0.4785], ["N", 0.8333, 1.0, 0.4785], ["N", 0.6667, 0.1667, 0.4785], ["N", 0.8333, 0.5, 0.4785], ["N", 0.0, 0.8333, 0.4785], ["N", 1.0, 0.3333, 0.4785], ["Ga", 0.1667, 0.6667, 0.4363], ["Ga", 0.3333, 1.0, 0.4363], ["Ga", 0.1667, 0.1667, 0.4363], ["Ga", 0.3333, 0.5, 0.4363], ["Ga", 0.5, 0.8333, 0.4363], ["Ga", 0.5, 0.3333, 0.4363], ["Ga", 0.6667, 0.6667, 0.4363], ["Ga", 0.8333, 1.0, 0.4363], ["Ga", 0.6667, 0.1667, 0.4363], ["Ga", 0.8333, 0.5, 0.4363], ["Ga", 0.0, 0.8333, 0.4363], ["Ga", 1.0, 0.3333, 0.4363], ["N", 0.0, 0.5, 0.4225], ["N", 0.1667, 0.8333, 0.4225], ["N", 0.0, 0.0, 0.4225], ["N", 0.1667, 0.3333, 0.4225], ["N", 0.3333, 0.6667, 0.4225], ["N", 0.3333, 0.1667, 0.4225], ["N", 0.5, 0.5, 0.4225], ["N", 0.6667, 0.8333, 0.4225], ["N", 0.5, 0.0, 0.4225], ["N", 0.6667, 0.3333, 0.4225], ["N", 0.8333, 0.6667, 0.4225], ["N", 0.8333, 0.1667, 0.4225], ["Ga", 0.0, 0.5, 0.3804], ["Ga", 0.1667, 0.8333, 0.3804], ["Ga", 0.0, 0.0, 0.3804], ["Ga", 0.1667, 0.3333, 0.3804], ["Ga", 0.3333, 0.6667, 0.3804], ["Ga", 0.3333, 0.1667, 0.3804], ["Ga", 0.5, 0.5, 0.3804], ["Ga", 0.6667, 0.8333, 0.3804], ["Ga", 0.5, 0.0, 0.3804], ["Ga", 0.6667, 0.3333, 0.3804], ["Ga", 0.8333, 0.6667, 0.3804], ["Ga", 0.8333, 0.1667, 0.3804], ["N", 0.1667, 0.6667, 0.3666], ["N", 0.3333, 1.0, 0.3666], ["N", 0.1667, 0.1667, 0.3666], ["N", 0.3333, 0.5, 0.3666], ["N", 0.5, 0.8333, 0.3666], ["N", 0.5, 0.3333, 0.3666], ["N", 0.6667, 0.6667, 0.3666], ["N", 0.8333, 1.0, 0.3666], ["N", 0.6667, 0.1667, 0.3666], ["N", 0.8333, 0.5, 0.3666], ["N", 0.0, 0.8333, 0.3666], ["N", 1.0, 0.3333, 0.3666], ["H", 0.3333, 1.0, 0.3447], ["H", 0.1667, 0.1667, 0.3447], ["H", 0.3333, 0.5, 0.3447], ["H", 0.5, 0.8333, 0.3447], ["H", 0.6667, 0.6667, 0.3447], ["H", 0.6667, 0.1667, 0.3447], ["H", 0.8333, 0.5, 0.3447], ["H", 0.0, 0.8333, 0.3447], ["H", 1.0, 0.3333, 0.3447], ["Ga", 0.0043, 0.4951, 0.0001], ["Ga", 0.1706, 0.8356, 0.0014], ["Ga", 0.0038, 0.9996, 0.0018], ["Ga", 0.1688, 0.3281, 0.9972], ["Ga", 0.3295, 0.659, 0.0008], ["Ga", 0.3354, 0.1627, 0.0034], ["Ga", 0.5009, 0.4978, 0.0004], ["Ga", 0.6756, 0.8345, 0.0005], ["Ga", 0.5005, 0.9948, 0.0002], ["Ga", 0.6648, 0.33, 0.9993], ["Ga", 0.8387, 0.6619, 0.0007], ["Ga", 0.8349, 0.1652, 0.9999], ["N", 0.1668, 0.6658, 0.0142], ["N", 0.3373, 0.996, 0.0152], ["N", 0.1687, 0.1662, 0.0146], ["N", 0.3323, 0.4946, 0.0135], ["N", 0.502, 0.8276, 0.013], ["N", 0.503, 0.3336, 0.0146], ["N", 0.6711, 0.6644, 0.0131], ["N", 0.8365, 0.0005, 0.0145], ["N", 0.6661, 0.1632, 0.0134], ["N", 0.8354, 0.4944, 0.0136], ["N", 0.0014, 0.8303, 0.0144], ["N", 0.0043, 0.3292, 0.0131], ["Ga", 0.1664, 0.6664, 0.0561], ["Ga", 0.334, 0.9992, 0.0567], ["Ga", 0.1667, 0.1677, 0.0562], ["Ga", 0.3326, 0.4984, 0.0557], ["Ga", 0.5002, 0.8327, 0.0556], ["Ga", 0.5012, 0.334, 0.0563], ["Ga", 0.6672, 0.6663, 0.0557], ["Ga", 0.8337, 0.0004, 0.0562], ["Ga", 0.6668, 0.1666, 0.0556], ["Ga", 0.8336, 0.4989, 0.0557], ["Ga", 0.0001, 0.8329, 0.0563], ["Ga", 0.0011, 0.3326, 0.0554], ["N", 0.0, 0.5, 0.0697], ["N", 0.1667, 0.8333, 0.0697], ["N", 0.0, 0.0, 0.0697], ["N", 0.1667, 0.3333, 0.0697], ["N", 0.3333, 0.6667, 0.0697], ["N", 0.3333, 0.1667, 0.0697], ["N", 0.5, 0.5, 0.0697], ["N", 0.6667, 0.8333, 0.0697], ["N", 0.5, 0.0, 0.0697], ["N", 0.6667, 0.3333, 0.0697], ["N", 0.8333, 0.6667, 0.0697], ["N", 0.8333, 0.1667, 0.0697], ["Ga", 0.0, 0.5, 0.1118], ["Ga", 0.1667, 0.8333, 0.1118], ["Ga", 0.0, 0.0, 0.1118], ["Ga", 0.1667, 0.3333, 0.1118], ["Ga", 0.3333, 0.6667, 0.1118], ["Ga", 0.3333, 0.1667, 0.1118], ["Ga", 0.5, 0.5, 0.1118], ["Ga", 0.6667, 0.8333, 0.1118], ["Ga", 0.5, 0.0, 0.1118], ["Ga", 0.6667, 0.3333, 0.1118], ["Ga", 0.8333, 0.6667, 0.1118], ["Ga", 0.8333, 0.1667, 0.1118], ["N", 0.1667, 0.6667, 0.1256], ["N", 0.3333, 1.0, 0.1256], ["N", 0.1667, 0.1667, 0.1256], ["N", 0.3333, 0.5, 0.1256], ["N", 0.5, 0.8333, 0.1256], ["N", 0.5, 0.3333, 0.1256], ["N", 0.6667, 0.6667, 0.1256], ["N", 0.8333, 1.0, 0.1256], ["N", 0.6667, 0.1667, 0.1256], ["N", 0.8333, 0.5, 0.1256], ["N", 0.0, 0.8333, 0.1256], ["N", 1.0, 0.3333, 0.1256], ["Ga", 0.1667, 0.6667, 0.1677], ["Ga", 0.3333, 1.0, 0.1677], ["Ga", 0.1667, 0.1667, 0.1677], ["Ga", 0.3333, 0.5, 0.1677], ["Ga", 0.5, 0.8333, 0.1677], ["Ga", 0.5, 0.3333, 0.1677], ["Ga", 0.6667, 0.6667, 0.1677], ["Ga", 0.8333, 1.0, 0.1677], ["Ga", 0.6667, 0.1667, 0.1677], ["Ga", 0.8333, 0.5, 0.1677], ["Ga", 0.0, 0.8333, 0.1677], ["Ga", 1.0, 0.3333, 0.1677], ["N", 0.0, 0.5, 0.1815], ["N", 0.1667, 0.8333, 0.1815], ["N", 0.0, 0.0, 0.1815], ["N", 0.1667, 0.3333, 0.1815], ["N", 0.3333, 0.6667, 0.1815], ["N", 0.3333, 0.1667, 0.1815], ["N", 0.5, 0.5, 0.1815], ["N", 0.6667, 0.8333, 0.1815], ["N", 0.5, 0.0, 0.1815], ["N", 0.6667, 0.3333, 0.1815], ["N", 0.8333, 0.6667, 0.1815], ["N", 0.8333, 0.1667, 0.1815], ["Ga", 0.0, 0.5, 0.2237], ["Ga", 0.1667, 0.8333, 0.2237], ["Ga", 0.0, 0.0, 0.2237], ["Ga", 0.1667, 0.3333, 0.2237], ["Ga", 0.3333, 0.6667, 0.2237], ["Ga", 0.3333, 0.1667, 0.2237], ["Ga", 0.5, 0.5, 0.2237], ["Ga", 0.6667, 0.8333, 0.2237], ["Ga", 0.5, 0.0, 0.2237], ["Ga", 0.6667, 0.3333, 0.2237], ["Ga", 0.8333, 0.6667, 0.2237], ["Ga", 0.8333, 0.1667, 0.2237], ["N", 0.1667, 0.6667, 0.2374], ["N", 0.3333, 1.0, 0.2374], ["N", 0.1667, 0.1667, 0.2374], ["N", 0.3333, 0.5, 0.2374], ["N", 0.5, 0.8333, 0.2374], ["N", 0.5, 0.3333, 0.2374], ["N", 0.6667, 0.6667, 0.2374], ["N", 0.8333, 1.0, 0.2374], ["N", 0.6667, 0.1667, 0.2374], ["N", 0.8333, 0.5, 0.2374], ["N", 0.0, 0.8333, 0.2374], ["N", 1.0, 0.3333, 0.2374], ["H", 0.3333, 1.0, 0.2594], ["H", 0.1667, 0.1667, 0.2594], ["H", 0.3333, 0.5, 0.2594], ["H", 0.5, 0.8333, 0.2594], ["H", 0.6667, 0.6667, 0.2594], ["H", 0.6667, 0.1667, 0.2594], ["H", 0.8333, 0.5, 0.2594], ["H", 0.0, 0.8333, 0.2594], ["H", 1.0, 0.3333, 0.2594], ["O", 0.1774, 0.3431, 0.6456], ["O", 0.5216, 0.5206, 0.6444], ["Mg", 0.1354, 0.6959, 0.8292], ["La", 0.8614, 0.1813, 0.8601], ["O", 0.9928, 0.8494, 0.7945], ["Mg", 0.988, 0.5288, 0.8769], ["O", 0.5037, 0.9843, 0.9593], ["O", 0.9863, 0.0616, 0.8496], ["La", 0.2382, 0.1867, 0.8666], ["O", 0.5024, 0.3357, 0.6899], ["O", 0.1486, 0.6691, 0.9051], ["O", 0.8538, 0.6563, 0.9598], ["La", 0.6242, 0.3461, 0.8847], ["O", 0.8661, 0.9846, 0.7524], ["La", 0.9991, 0.1619, 0.6733], ["Mg", 0.0071, 0.7108, 0.7705], ["La", 0.5253, 0.8537, 0.8056], ["O", 0.5883, 0.1225, 0.9058], ["Mg", 0.849, 0.4794, 0.9453], ["O", 0.3495, 0.0094, 0.6902], ["Mg", 0.187, 0.0101, 0.6623], ["O", 0.6907, 0.5258, 0.8052], ["O", 0.3128, 0.4351, 0.878], ["O", 0.338, 0.5065, 0.6898], ["O", 0.837, 0.6581, 0.6447], ["O", 0.2905, 0.9774, 0.8754], ["O", 0.6633, 0.6048, 0.8834], ["La", 0.3271, 0.4521, 0.7368], ["O", 0.7874, 0.3557, 0.845], ["O", 0.6806, 0.8378, 0.9602], ["O", 0.3428, 0.1568, 0.9647], ["O", 0.5712, 0.6025, 0.7508], ["Mg", 0.997, 0.6374, 0.6664], ["Mg", 0.849, 0.5334, 0.8242], ["Mg", 0.6552, 0.9934, 0.664], ["La", 0.4516, 0.3335, 0.8012], ["La", 0.3516, 0.0365, 0.9283], ["O", 0.3008, 0.8643, 0.8167], ["O", 0.6736, 0.3297, 0.9596], ["O", 0.3388, 0.6822, 0.6422], ["La", 0.3172, 0.8024, 0.7271], ["O", 0.0028, 0.9898, 0.9627], ["Mg", 0.5305, 0.1351, 0.7607], ["O", 0.1645, 0.1145, 0.6983], ["O", 0.7523, 0.9564, 0.8867], ["Mg", 0.488, 0.1645, 0.6613], ["La", 0.6891, 0.4555, 0.7316], ["Mg", 0.7058, 0.2252, 0.8111], ["O", 0.1843, 0.3218, 0.9568], ["La", 0.1979, 0.4671, 0.9191], ["Mg", 0.4898, 0.6753, 0.6628], ["Mg", 0.21, 0.95, 0.794], ["Mg", 0.6693, 0.4783, 0.6619], ["O", 0.1809, 0.8713, 0.7538], ["La", 0.669, 0.6557, 0.9335], ["La", 0.9147, 0.0695, 0.9296], ["O", 0.0077, 0.5846, 0.7972], ["O", 0.8388, 0.4514, 0.9047], ["La", 0.5164, 0.9004, 0.8827], ["Mg", 0.8218, 0.3252, 0.6653], ["O", 0.8183, 0.4855, 0.6899], ["La", 0.0125, 0.9231, 0.7301], ["Mg", 0.492, 0.6051, 0.8785], ["O", 0.0154, 0.2669, 0.8984], ["Mg", 0.3605, 0.3611, 0.6639], ["Mg", 0.0058, 0.8362, 0.9458], ["Mg", 0.2862, 0.5194, 0.8437], ["O", 0.0023, 0.4792, 0.6461], ["O", 0.7312, 0.8392, 0.8096], ["O", 0.1756, 0.6801, 0.6895], ["Mg", 0.8315, 0.8241, 0.6568], ["O", 0.0054, 0.9928, 0.6436], ["O", 0.292, 0.6194, 0.7567], ["O", 0.8417, 0.8803, 0.6962], ["O", 0.2253, 0.1163, 0.812], ["Mg", 0.3556, 0.3139, 0.9465], ["O", 0.4873, 0.7109, 0.9123], ["La", 0.8352, 0.1821, 0.7441], ["O", 0.5194, 0.8312, 0.6921], ["O", 0.4556, 0.7094, 0.8482], ["Mg", 0.3276, 0.8419, 0.6623], ["O", 0.1737, 0.8473, 0.9608], ["O", 0.6684, 0.8343, 0.6436], ["O", 0.1135, 0.5191, 0.8455], ["O", 0.8547, 0.6874, 0.7466], ["O", 0.6025, 0.0334, 0.8405], ["O", 0.5087, 0.1455, 0.8007], ["O", 0.381, 0.2476, 0.909], ["O", 0.5636, 0.9684, 0.7547], ["Mg", 0.4118, 0.0543, 0.8373], ["Mg", 0.1927, 0.5299, 0.6651], ["La", 0.653, 0.8204, 0.7286], ["Mg", 0.7463, 0.6972, 0.784], ["O", 0.7252, 0.2969, 0.7598], ["O", 0.2846, 0.4209, 0.8087], ["O", 0.8798, 0.2074, 0.8046], ["O", 0.455, 0.2555, 0.8483], ["O", 0.5014, 0.004, 0.6437], ["Mg", 0.4971, 0.8055, 0.9498], ["La", 0.836, 0.8156, 0.8598], ["La", 0.0964, 0.4358, 0.7908], ["O", 0.9818, 0.6854, 0.8542], ["O", 0.1553, 0.8312, 0.6445], ["O", 0.9869, 0.8675, 0.9046], ["O", 0.0199, 0.5023, 0.9604], ["O", 0.4968, 0.494, 0.9603], ["O", 0.6623, 0.315, 0.643], ["La", 0.9843, 0.0524, 0.7999], ["O", 0.3331, 0.1794, 0.643], ["O", 0.3166, 0.6602, 0.9609], ["Mg", 0.3584, 0.169, 0.7115], ["O", 0.7978, 0.1692, 0.6952], ["Mg", 0.1109, 0.8096, 0.8853], ["Mg", 0.1629, 0.6815, 0.9475], ["Mg", 0.6665, 0.1627, 0.9451], ["O", 0.0814, 0.3054, 0.7494], ["O", 0.4363, 0.2448, 0.7492], ["O", 0.8256, 0.1564, 0.6423], ["O", 0.8269, 0.1617, 0.9602]]}, "structure_after_r2scan": {"lattice_angstrom": [[9.567, 5.524, 0.0], [-9.567, 5.524, 0.0], [0.0, 0.0, 46.448]], "sites_fractional": [["Ga", 0.9984, 0.4951, 0.6054], ["Ga", 0.1621, 0.8319, 0.6047], ["Ga", 0.0, 0.9998, 0.603], ["Ga", 0.166, 0.3344, 0.605], ["Ga", 0.3317, 0.6687, 0.6028], ["Ga", 0.3315, 0.1692, 0.6032], ["Ga", 0.5025, 0.5044, 0.6042], ["Ga", 0.664, 0.8337, 0.6032], ["Ga", 0.4985, 0.0007, 0.6037], ["Ga", 0.6644, 0.3285, 0.6031], ["Ga", 0.8334, 0.6644, 0.6041], ["Ga", 0.8305, 0.1644, 0.6029], ["N", 0.1617, 0.6648, 0.5906], ["N", 0.3301, 0.9997, 0.5905], ["N", 0.1647, 0.1683, 0.5901], ["N", 0.3332, 0.5005, 0.5906], ["N", 0.499, 0.8348, 0.5896], ["N", 0.5001, 0.3358, 0.5902], ["N", 0.6686, 0.6684, 0.5901], ["N", 0.8328, 0.9986, 0.5898], ["N", 0.6646, 0.1644, 0.5891], ["N", 0.8331, 0.4976, 0.5909], ["N", 0.9977, 0.832, 0.59], ["N", 0.9996, 0.332, 0.5904], ["Ga", 0.1654, 0.6663, 0.5485], ["Ga", 0.3328, 0.9997, 0.5484], ["Ga", 0.1664, 0.1673, 0.5481], ["Ga", 0.3333, 0.4997, 0.5484], ["Ga", 0.5001, 0.8339, 0.5479], ["Ga", 0.5001, 0.3339, 0.5482], ["Ga", 0.6671, 0.6669, 0.5482], ["Ga", 0.8333, 0.9998, 0.548], ["Ga", 0.6662, 0.1662, 0.5477], ["Ga", 0.8338, 0.4999, 0.5485], ["Ga", 0.9998, 0.833, 0.5482], ["Ga", 0.0004, 0.3336, 0.5484], ["N", 0.0, 0.5, 0.5344], ["N", 0.1667, 0.8333, 0.5344], ["N", 0.0, 0.0, 0.5344], ["N", 0.1667, 0.3333, 0.5344], ["N", 0.3333, 0.6667, 0.5344], ["N", 0.3333, 0.1667, 0.5344], ["N", 0.5, 0.5, 0.5344], ["N", 0.6667, 0.8333, 0.5344], ["N", 0.5, 0.0, 0.5344], ["N", 0.6667, 0.3333, 0.5344], ["N", 0.8333, 0.6667, 0.5344], ["N", 0.8333, 0.1667, 0.5344], ["Ga", 0.0, 0.5, 0.4922], ["Ga", 0.1667, 0.8333, 0.4922], ["Ga", 0.0, 0.0, 0.4922], ["Ga", 0.1667, 0.3333, 0.4922], ["Ga", 0.3333, 0.6667, 0.4922], ["Ga", 0.3333, 0.1667, 0.4922], ["Ga", 0.5, 0.5, 0.4922], ["Ga", 0.6667, 0.8333, 0.4922], ["Ga", 0.5, 0.0, 0.4922], ["Ga", 0.6667, 0.3333, 0.4922], ["Ga", 0.8333, 0.6667, 0.4922], ["Ga", 0.8333, 0.1667, 0.4922], ["N", 0.1667, 0.6667, 0.4785], ["N", 0.3333, 1.0, 0.4785], ["N", 0.1667, 0.1667, 0.4785], ["N", 0.3333, 0.5, 0.4785], ["N", 0.5, 0.8333, 0.4785], ["N", 0.5, 0.3333, 0.4785], ["N", 0.6667, 0.6667, 0.4785], ["N", 0.8333, 1.0, 0.4785], ["N", 0.6667, 0.1667, 0.4785], ["N", 0.8333, 0.5, 0.4785], ["N", 0.0, 0.8333, 0.4785], ["N", 1.0, 0.3333, 0.4785], ["Ga", 0.1667, 0.6667, 0.4363], ["Ga", 0.3333, 1.0, 0.4363], ["Ga", 0.1667, 0.1667, 0.4363], ["Ga", 0.3333, 0.5, 0.4363], ["Ga", 0.5, 0.8333, 0.4363], ["Ga", 0.5, 0.3333, 0.4363], ["Ga", 0.6667, 0.6667, 0.4363], ["Ga", 0.8333, 1.0, 0.4363], ["Ga", 0.6667, 0.1667, 0.4363], ["Ga", 0.8333, 0.5, 0.4363], ["Ga", 0.0, 0.8333, 0.4363], ["Ga", 1.0, 0.3333, 0.4363], ["N", 0.0, 0.5, 0.4225], ["N", 0.1667, 0.8333, 0.4225], ["N", 0.0, 0.0, 0.4225], ["N", 0.1667, 0.3333, 0.4225], ["N", 0.3333, 0.6667, 0.4225], ["N", 0.3333, 0.1667, 0.4225], ["N", 0.5, 0.5, 0.4225], ["N", 0.6667, 0.8333, 0.4225], ["N", 0.5, 0.0, 0.4225], ["N", 0.6667, 0.3333, 0.4225], ["N", 0.8333, 0.6667, 0.4225], ["N", 0.8333, 0.1667, 0.4225], ["Ga", 0.0, 0.5, 0.3804], ["Ga", 0.1667, 0.8333, 0.3804], ["Ga", 0.0, 0.0, 0.3804], ["Ga", 0.1667, 0.3333, 0.3804], ["Ga", 0.3333, 0.6667, 0.3804], ["Ga", 0.3333, 0.1667, 0.3804], ["Ga", 0.5, 0.5, 0.3804], ["Ga", 0.6667, 0.8333, 0.3804], ["Ga", 0.5, 0.0, 0.3804], ["Ga", 0.6667, 0.3333, 0.3804], ["Ga", 0.8333, 0.6667, 0.3804], ["Ga", 0.8333, 0.1667, 0.3804], ["N", 0.1667, 0.6667, 0.3666], ["N", 0.3333, 1.0, 0.3666], ["N", 0.1667, 0.1667, 0.3666], ["N", 0.3333, 0.5, 0.3666], ["N", 0.5, 0.8333, 0.3666], ["N", 0.5, 0.3333, 0.3666], ["N", 0.6667, 0.6667, 0.3666], ["N", 0.8333, 1.0, 0.3666], ["N", 0.6667, 0.1667, 0.3666], ["N", 0.8333, 0.5, 0.3666], ["N", 0.0, 0.8333, 0.3666], ["N", 1.0, 0.3333, 0.3666], ["H", 0.3333, 1.0, 0.3447], ["H", 0.1667, 0.1667, 0.3447], ["H", 0.3333, 0.5, 0.3447], ["H", 0.5, 0.8333, 0.3447], ["H", 0.6667, 0.6667, 0.3447], ["H", 0.6667, 0.1667, 0.3447], ["H", 0.8333, 0.5, 0.3447], ["H", 0.0, 0.8333, 0.3447], ["H", 1.0, 0.3333, 0.3447], ["Ga", 0.0042, 0.5004, 0.0005], ["Ga", 0.1704, 0.8394, 0.0014], ["Ga", 0.0033, 0.0037, 0.0012], ["Ga", 0.169, 0.3319, 0.9987], ["Ga", 0.329, 0.6625, 0.0003], ["Ga", 0.3353, 0.167, 0.0026], ["Ga", 0.5013, 0.5012, 0.0004], ["Ga", 0.6742, 0.8374, 0.0008], ["Ga", 0.5005, 0.9995, 0.9995], ["Ga", 0.6644, 0.3331, 0.999], ["Ga", 0.8364, 0.6633, 0.0008], ["Ga", 0.8355, 0.1696, 0.9982], ["N", 0.1669, 0.6696, 0.0144], ["N", 0.3376, 0.0007, 0.0148], ["N", 0.1685, 0.1685, 0.0147], ["N", 0.3334, 0.4992, 0.0138], ["N", 0.5013, 0.8317, 0.0129], ["N", 0.5031, 0.3366, 0.0146], ["N", 0.6708, 0.6678, 0.0135], ["N", 0.8364, 0.0052, 0.014], ["N", 0.6673, 0.1667, 0.0129], ["N", 0.8348, 0.4969, 0.0137], ["N", 0.0002, 0.8332, 0.0142], ["N", 0.0032, 0.3332, 0.013], ["Ga", 0.1666, 0.667, 0.0561], ["Ga", 0.3343, 1.0, 0.0564], ["Ga", 0.1667, 0.1675, 0.0562], ["Ga", 0.3329, 0.4994, 0.0556], ["Ga", 0.5, 0.8333, 0.0554], ["Ga", 0.5012, 0.3342, 0.0561], ["Ga", 0.6671, 0.6667, 0.0558], ["Ga", 0.8338, 0.0014, 0.0558], ["Ga", 0.667, 0.1668, 0.0551], ["Ga", 0.8333, 0.4991, 0.0557], ["Ga", 0.9999, 0.8333, 0.0561], ["Ga", 0.0004, 0.3327, 0.0553], ["N", 0.0, 0.5, 0.0697], ["N", 0.1667, 0.8333, 0.0697], ["N", 0.0, 0.0, 0.0697], ["N", 0.1667, 0.3333, 0.0697], ["N", 0.3333, 0.6667, 0.0697], ["N", 0.3333, 0.1667, 0.0697], ["N", 0.5, 0.5, 0.0697], ["N", 0.6667, 0.8333, 0.0697], ["N", 0.5, 0.0, 0.0697], ["N", 0.6667, 0.3333, 0.0697], ["N", 0.8333, 0.6667, 0.0697], ["N", 0.8333, 0.1667, 0.0697], ["Ga", 0.0, 0.5, 0.1118], ["Ga", 0.1667, 0.8333, 0.1118], ["Ga", 0.0, 0.0, 0.1118], ["Ga", 0.1667, 0.3333, 0.1118], ["Ga", 0.3333, 0.6667, 0.1118], ["Ga", 0.3333, 0.1667, 0.1118], ["Ga", 0.5, 0.5, 0.1118], ["Ga", 0.6667, 0.8333, 0.1118], ["Ga", 0.5, 0.0, 0.1118], ["Ga", 0.6667, 0.3333, 0.1118], ["Ga", 0.8333, 0.6667, 0.1118], ["Ga", 0.8333, 0.1667, 0.1118], ["N", 0.1667, 0.6667, 0.1256], ["N", 0.3333, 1.0, 0.1256], ["N", 0.1667, 0.1667, 0.1256], ["N", 0.3333, 0.5, 0.1256], ["N", 0.5, 0.8333, 0.1256], ["N", 0.5, 0.3333, 0.1256], ["N", 0.6667, 0.6667, 0.1256], ["N", 0.8333, 1.0, 0.1256], ["N", 0.6667, 0.1667, 0.1256], ["N", 0.8333, 0.5, 0.1256], ["N", 0.0, 0.8333, 0.1256], ["N", 1.0, 0.3333, 0.1256], ["Ga", 0.1667, 0.6667, 0.1677], ["Ga", 0.3333, 1.0, 0.1677], ["Ga", 0.1667, 0.1667, 0.1677], ["Ga", 0.3333, 0.5, 0.1677], ["Ga", 0.5, 0.8333, 0.1677], ["Ga", 0.5, 0.3333, 0.1677], ["Ga", 0.6667, 0.6667, 0.1677], ["Ga", 0.8333, 1.0, 0.1677], ["Ga", 0.6667, 0.1667, 0.1677], ["Ga", 0.8333, 0.5, 0.1677], ["Ga", 0.0, 0.8333, 0.1677], ["Ga", 1.0, 0.3333, 0.1677], ["N", 0.0, 0.5, 0.1815], ["N", 0.1667, 0.8333, 0.1815], ["N", 0.0, 0.0, 0.1815], ["N", 0.1667, 0.3333, 0.1815], ["N", 0.3333, 0.6667, 0.1815], ["N", 0.3333, 0.1667, 0.1815], ["N", 0.5, 0.5, 0.1815], ["N", 0.6667, 0.8333, 0.1815], ["N", 0.5, 0.0, 0.1815], ["N", 0.6667, 0.3333, 0.1815], ["N", 0.8333, 0.6667, 0.1815], ["N", 0.8333, 0.1667, 0.1815], ["Ga", 0.0, 0.5, 0.2237], ["Ga", 0.1667, 0.8333, 0.2237], ["Ga", 0.0, 0.0, 0.2237], ["Ga", 0.1667, 0.3333, 0.2237], ["Ga", 0.3333, 0.6667, 0.2237], ["Ga", 0.3333, 0.1667, 0.2237], ["Ga", 0.5, 0.5, 0.2237], ["Ga", 0.6667, 0.8333, 0.2237], ["Ga", 0.5, 0.0, 0.2237], ["Ga", 0.6667, 0.3333, 0.2237], ["Ga", 0.8333, 0.6667, 0.2237], ["Ga", 0.8333, 0.1667, 0.2237], ["N", 0.1667, 0.6667, 0.2374], ["N", 0.3333, 1.0, 0.2374], ["N", 0.1667, 0.1667, 0.2374], ["N", 0.3333, 0.5, 0.2374], ["N", 0.5, 0.8333, 0.2374], ["N", 0.5, 0.3333, 0.2374], ["N", 0.6667, 0.6667, 0.2374], ["N", 0.8333, 1.0, 0.2374], ["N", 0.6667, 0.1667, 0.2374], ["N", 0.8333, 0.5, 0.2374], ["N", 0.0, 0.8333, 0.2374], ["N", 1.0, 0.3333, 0.2374], ["H", 0.3333, 1.0, 0.2594], ["H", 0.1667, 0.1667, 0.2594], ["H", 0.3333, 0.5, 0.2594], ["H", 0.5, 0.8333, 0.2594], ["H", 0.6667, 0.6667, 0.2594], ["H", 0.6667, 0.1667, 0.2594], ["H", 0.8333, 0.5, 0.2594], ["H", 0.0, 0.8333, 0.2594], ["H", 1.0, 0.3333, 0.2594], ["O", 0.1704, 0.3419, 0.6454], ["O", 0.5153, 0.5201, 0.6444], ["Mg", 0.1075, 0.7093, 0.8298], ["La", 0.8425, 0.1818, 0.86], ["O", 0.9873, 0.8757, 0.79], ["Mg", 0.9823, 0.5537, 0.8781], ["O", 0.5032, 0.9934, 0.9588], ["O", 0.9575, 0.053, 0.846], ["La", 0.214, 0.2056, 0.869], ["O", 0.4953, 0.3347, 0.6893], ["O", 0.1223, 0.6994, 0.9055], ["O", 0.8476, 0.6535, 0.96], ["La", 0.6119, 0.3495, 0.8837], ["O", 0.8537, 0.0018, 0.7514], ["La", 0.9891, 0.1594, 0.6733], ["Mg", 0.984, 0.7173, 0.7704], ["La", 0.4939, 0.8515, 0.804], ["O", 0.5709, 0.126, 0.9045], ["Mg", 0.8475, 0.4813, 0.9442], ["O", 0.3416, 0.011, 0.6907], ["Mg", 0.1812, 0.0096, 0.6625], ["O", 0.6715, 0.5426, 0.8067], ["O", 0.2767, 0.4469, 0.8845], ["O", 0.3295, 0.505, 0.6898], ["O", 0.8318, 0.6593, 0.6447], ["O", 0.2455, 0.9969, 0.8756], ["O", 0.6353, 0.5919, 0.8835], ["La", 0.3161, 0.4578, 0.7371], ["O", 0.7568, 0.3541, 0.8439], ["O", 0.6776, 0.8419, 0.9607], ["O", 0.3417, 0.1706, 0.964], ["O", 0.5554, 0.6099, 0.7494], ["Mg", 0.991, 0.6368, 0.6667], ["Mg", 0.8232, 0.5328, 0.8242], ["Mg", 0.6485, 0.9938, 0.6637], ["La", 0.4352, 0.3426, 0.8031], ["La", 0.3429, 0.0473, 0.9275], ["O", 0.2778, 0.8701, 0.8172], ["O", 0.6743, 0.3346, 0.9594], ["O", 0.3328, 0.6811, 0.642], ["La", 0.3044, 0.8053, 0.7275], ["O", 0.9997, 0.9934, 0.9622], ["Mg", 0.5122, 0.1447, 0.7607], ["O", 0.1559, 0.1175, 0.6982], ["O", 0.7295, 0.9592, 0.8823], ["Mg", 0.4816, 0.1652, 0.6617], ["La", 0.6712, 0.4607, 0.7301], ["Mg", 0.6799, 0.2155, 0.8125], ["O", 0.1826, 0.3309, 0.9587], ["La", 0.1159, 0.4207, 0.9233], ["Mg", 0.4834, 0.6752, 0.6628], ["Mg", 0.1978, 0.9559, 0.7914], ["Mg", 0.6635, 0.4783, 0.6613], ["O", 0.1636, 0.8687, 0.7521], ["La", 0.6684, 0.6614, 0.9323], ["La", 0.8773, 0.0304, 0.928], ["O", 0.9846, 0.5927, 0.7974], ["O", 0.852, 0.4176, 0.9049], ["La", 0.4963, 0.9017, 0.8802], ["Mg", 0.8154, 0.3259, 0.6654], ["O", 0.8102, 0.4864, 0.6898], ["La", 0.9965, 0.9303, 0.7309], ["Mg", 0.4647, 0.6019, 0.8828], ["O", 0.0079, 0.2195, 0.8971], ["Mg", 0.3529, 0.3609, 0.6637], ["Mg", 0.9989, 0.8336, 0.9469], ["Mg", 0.2591, 0.5238, 0.8482], ["O", 0.9961, 0.4799, 0.6459], ["O", 0.6942, 0.8315, 0.8062], ["O", 0.1687, 0.677, 0.6896], ["Mg", 0.8246, 0.8248, 0.6568], ["O", 0.9999, 0.9916, 0.6435], ["O", 0.2896, 0.6308, 0.7606], ["O", 0.8307, 0.8901, 0.6955], ["O", 0.2226, 0.1189, 0.8123], ["Mg", 0.3515, 0.329, 0.9455], ["O", 0.5012, 0.7414, 0.9119], ["La", 0.8303, 0.2014, 0.745], ["O", 0.5066, 0.8334, 0.6913], ["O", 0.4407, 0.7046, 0.8488], ["Mg", 0.3247, 0.8414, 0.6628], ["O", 0.1724, 0.8548, 0.9612], ["O", 0.6613, 0.8337, 0.6434], ["O", 0.0945, 0.5372, 0.8461], ["O", 0.8333, 0.6925, 0.7458], ["O", 0.5937, 0.0359, 0.8382], ["O", 0.4876, 0.1522, 0.8008], ["O", 0.3759, 0.2605, 0.9084], ["O", 0.5383, 0.973, 0.7544], ["Mg", 0.3671, 0.0656, 0.8365], ["Mg", 0.1861, 0.5293, 0.6648], ["La", 0.6423, 0.8368, 0.7289], ["Mg", 0.714, 0.696, 0.7811], ["O", 0.7032, 0.3036, 0.7574], ["O", 0.2374, 0.3924, 0.817], ["O", 0.8675, 0.223, 0.8032], ["O", 0.4393, 0.2712, 0.8492], ["O", 0.4949, 0.0048, 0.6436], ["Mg", 0.4953, 0.814, 0.9496], ["La", 0.7823, 0.8075, 0.8523], ["La", 0.0854, 0.4516, 0.7933], ["O", 0.9487, 0.691, 0.8541], ["O", 0.1523, 0.8317, 0.6447], ["O", 0.9327, 0.851, 0.9083], ["O", 0.0203, 0.5135, 0.9606], ["O", 0.5018, 0.5015, 0.9606], ["O", 0.6564, 0.3148, 0.6428], ["La", 0.9975, 0.0868, 0.7988], ["O", 0.3272, 0.1789, 0.6429], ["O", 0.3157, 0.6685, 0.9609], ["Mg", 0.3473, 0.172, 0.7113], ["O", 0.7931, 0.1722, 0.6957], ["Mg", 0.0691, 0.827, 0.8851], ["Mg", 0.1679, 0.6941, 0.946], ["Mg", 0.6651, 0.17, 0.9431], ["O", 0.0759, 0.317, 0.7523], ["O", 0.4154, 0.2551, 0.7491], ["O", 0.8182, 0.1558, 0.6422], ["O", 0.8327, 0.1735, 0.958]]}, "definitions": "The barrier for holes is the channel's valence edge less the insulator's, and that for electrons is the insulator's conduction edge less the channel's. By our own rule, the glass's valence edge passes over one filled level for every 20 anions, which in oxides usually puts it 0.2 to 0.7 eV under the highest, and with nitrogen can put it further. Its conduction edge passes over up to as many empty levels that are spread over fewer than ten atoms.", "run_times": ["r²SCAN and HSE06 on the channel's crystal (4 atoms): 11 s on 16 vCPUs (Intel Xeon).", "melt, quench and vibrations of the glass with PET-MAD, 6 runs (110 atoms): 2,169 to 2,348 s each on 4 vCPUs (AMD EPYC).", "r²SCAN relaxation of the glass in the DFT code, 6 runs (110 atoms): 108 to 551 s each on 16 vCPUs (AMD EPYC).", "levels of the glass in the DFT code, once with HSE06 and twice with dielectric-dependent PBE0, 6 runs (110 atoms): 311 to 497 s each on 16 vCPUs (AMD EPYC).", "melt and quench of the insulator on the channel with PET-MAD, 10 runs (287 atoms): 1,175 to 1,809 s each on 16 vCPUs (AMD EPYC).", "r²SCAN relaxation of the stack in the DFT code, 10 runs (377 atoms): 331 to 1,487 s each on 16 vCPUs (AMD EPYC, Intel Xeon)."]}